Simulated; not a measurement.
{"reaction": "BCl2(NEtMe) → BCl(NEtMe) + Cl", "what": "Loss of Cl from dichloro(ethylmethylamino)borane as a radical, in the gas", "ligands": {"NEtMe": "ethylmethylamido"}, "about": "Each species is calculated as one uncharged molecule in vacuum, in its lowest form found, whatever its form in a real solid, liquid or vapour. Molecules are chosen to fill series, and some have never been made.", "series": ["Loss of Cl from MCl2(NEtMe) as a radical, in the gas", "Loss of X from B(NEtMe)X2 as a radical, in the gas", "Loss of Cl from BCl2Z as a radical, in the gas"], "method": {"program": "The DFT code, in Gaussian basis sets, with all electrons and scalar relativity (X2C).", "structures": "Shapes, conformers and spins were searched with the learned potential OrbMol-v2. The lowest few of each spin were then relaxed in PBE0-D3(BJ), which also gave the harmonic vibrations. That used x2c-TZVPPall on C and H, and the energies' basis on other atoms.", "energies": "Single points on those structures, each with a search for lower electronic states, in x2c-TZVPPall (quadruple zeta from K on) with added diffuse functions, and with no counterpoise correction. Open shells are unrestricted, and so is a singlet where that lowers it. Each species has the spin that is lowest in ωB97M-V, which is the main method. ωB97M(2) is a double hybrid.", "CCSD(T)": "On restricted Hartree–Fock orbitals, in x2c-TZVPPall, plus MP2's change on going to x2c-QZVPPall with added diffuse functions. Hf to Hg instead have cc-pwCVTZ-PP and cc-pwCVQZ-PP, with core potentials. The valence is correlated, with any shells just under it, and the rest is frozen. It isn't extrapolated to a complete basis.", "thermal_terms": "An ideal gas at 1 bar, of rigid rotors with PBE0-D3(BJ)'s unscaled harmonic vibrations. The entropy of modes under about 100 cm⁻¹ is damped by Grimme's formula. Only one conformer counts, so entropies and free energies of floppy molecules are rough. All the methods share these terms, and the spin–orbit shift.", "charges_and_bond_orders": "Intrinsic charges and spin populations come from the DFT code's own form of intrinsic atomic orbitals, and bond orders are Wiberg–Mayer indices in similar orbitals.", "spin_orbit_coupling": "Only degenerate radicals' first-order lowering is counted, from their PBE0 orbitals, or for a free atom from the DFT code's built-in PBE atom."}, "check_against_measurements": "This reaction counts as unchecked, as the check had too few cases like it. On 36 measured main-group bond enthalpies (nearly all to H, halogens or alkyls, and none of them to Ga or In), ωB97M-V is off by a mean of 10 kJ/mol (3.1%), and passes the marks that were set beforehand.", "check_of_the_search": "Of 139 random reactions that were searched again, with 2.5 times the effort and other random starts, 0 of 263 species and 2 of 32 saddles came out over 4 kJ/mol lower. The largest fall in a barrier was 41 kJ/mol (13%). The reaction enthalpies moved by a mean of 0.1 kJ/mol (0.04%). That leaves out 1 whose repeat hadn't ended.", "products_less_reactants": {"enthalpy_at_298_K_kJ_per_mol": {"ωB97M-V": 511.8, "PBE0-D3(BJ)": 493.9, "r²SCAN-D4": 486.6, "ωB97M(2)": 504.7, "CCSD(T)": 496.4}, "agreement": "The 5 values agree on its sign. They span 25 kJ/mol, or 5% of ωB97M-V's.", "its_parts_kJ_per_mol": {"ωB97M-V electronic energy": 520.5, "spin–orbit shift": -3.7, "PBE0-D3(BJ) zero-point energy": -8.4, "heating to 298 K": 3.2}, "PBE0-D3(BJ)_entropy_at_298_K_J_per_mol_K": 143, "ωB97M-V_Gibbs_energy_at_1_bar_kJ_per_mol": {"298 K": 469, "500 K": 439, "700 K": 410}, "D3(BJ)_dispersion's_part_of_PBE0's_value_kJ_per_mol": 7.3}, "the_broken_bond_in_PBE0-D3(BJ)": {"ligand": "Cl", "distances_Å": {"B–Cl": 1.77}, "bond_order": 1.11, "relaxed_force_constant_N_per_m": 321, "ligand's_intrinsic_charge_e": -0.12, "ligand's_Bader_charge_e": -0.72, "electronic_energy_to_part_the_unrelaxed_fragments_kJ_per_mol": 506, "their_relaxation_afterwards_kJ_per_mol": {"the rest": -4, "the ligand": 0}}, "ceilings_on_the_rate": {"method": "A rough ceiling, as no path was searched: the equilibrium constant, times the rate at which the two products would rejoin if every collision of hard spheres 5 Å across did so, and at most kT/h. A barrier to rejoining, a change of spin or the need to line up makes the real rate lower, perhaps by powers of ten. It's the forward rate alone, in the high-pressure limit, so a small molecule at a reactor's pressure can be far slower, and a surface far faster. The rates aren't checked against measurements, and an error of 10 kJ/mol changes one 8-fold at 300 °C. The methods share their entropies, whose error can be tenfold too, and isn't in the spread.", "200 °C": {"log10_of_the_rate_per_s": {"ωB97M-V": -39.1, "PBE0-D3(BJ)": -37.1, "r²SCAN-D4": -36.3, "ωB97M(2)": -38.3, "CCSD(T)": -37.4}, "spread_across_methods_in_powers_of_ten": 2.8, "in_ωB97M-V": {"set_by": "the products' parting", "ΔH_kJ_per_mol": 512, "log10_of_the_prefactor_of_exp(−ΔH/RT)_per_s": 17.5}}, "300 °C": {"log10_of_the_rate_per_s": {"ωB97M-V": -29.2, "PBE0-D3(BJ)": -27.6, "r²SCAN-D4": -26.9, "ωB97M(2)": -28.6, "CCSD(T)": -27.8}, "spread_across_methods_in_powers_of_ten": 2.3, "in_ωB97M-V": {"set_by": "the products' parting", "ΔH_kJ_per_mol": 512, "log10_of_the_prefactor_of_exp(−ΔH/RT)_per_s": 17.5}}, "400 °C": {"log10_of_the_rate_per_s": {"ωB97M-V": -22.3, "PBE0-D3(BJ)": -20.9, "r²SCAN-D4": -20.4, "ωB97M(2)": -21.8, "CCSD(T)": -21.1}, "spread_across_methods_in_powers_of_ten": 2.0, "in_ωB97M-V": {"set_by": "the products' parting", "ΔH_kJ_per_mol": 513, "log10_of_the_prefactor_of_exp(−ΔH/RT)_per_s": 17.5}}}, "species": [{"species": "BCl2(NEtMe)", "name": "dichloro(ethylmethylamino)borane", "formula": "C3H8BCl2N", "spin": "singlet", "starts_relaxed": {"by the learned potential": 32, "by DFT, until clearly higher": 1}, "in_PBE0-D3(BJ)": {"bonds_to_the_centre": [{"ligand": "Cl", "count": 2, "distances_Å": {"B–Cl": 1.769}, "bond_order": 1.11, "relaxed_force_constant_N_per_m": 322, "ligand's_intrinsic_charge_e": -0.12}, {"ligand": "NEtMe", "count": 1, "distances_Å": {"B–N": 1.387}, "bond_order": 1.32, "relaxed_force_constant_N_per_m": 669, "ligand's_intrinsic_charge_e": 0.03}], "angles_degrees": {"Cl–B–Cl": [117], "Cl–B–N": [121, 122]}, "centre's_charge_e": {"intrinsic": 0.21, "Bader": 2.11}, "dipole_moment_D": 3.2, "highest_filled_level_eV": -7.49, "orbital_gap_eV": 7.2, "zero_point_energy_kJ_per_mol": 312.5, "entropy_at_298_K_J_per_mol_K": 391, "strongest_harmonic_infrared_bands_[cm⁻¹,km/mol]": [[952, 228], [1165, 69], [1233, 85], [1549, 208], [3053, 57]], "atoms_Å": "B 0.000 0.000 0.000; Cl -1.708 -0.315 -0.334; Cl 1.055 0.223 -1.403; C 2.182 1.809 1.840; C 1.902 0.339 1.583; N 0.498 0.072 1.292; C -0.323 -0.061 2.478; H 3.234 1.955 2.092; H 1.584 2.195 2.667; H 1.958 2.399 0.951; H 2.505 -0.011 0.747; H 2.180 -0.259 2.455; H -0.245 0.833 3.102; H -1.365 -0.201 2.206; H 0.006 -0.919 3.070"}}, {"species": "BCl(NEtMe)", "name": "chloro(ethylmethylamido)boron", "formula": "C3H8BClN", "spin": "doublet", "⟨S²⟩_in_ωB97M-V": 0.753, "starts_relaxed": {"by the learned potential": 32, "by DFT, until clearly higher": 3}, "in_PBE0-D3(BJ)": {"bonds_to_the_centre": [{"ligand": "Cl", "count": 1, "distances_Å": {"B–Cl": 1.752}, "bond_order": 1.22, "relaxed_force_constant_N_per_m": 326, "ligand's_intrinsic_charge_e": -0.09}, {"ligand": "NEtMe", "count": 1, "distances_Å": {"B–N": 1.376}, "bond_order": 1.39, "relaxed_force_constant_N_per_m": 690, "ligand's_intrinsic_charge_e": 0.02}], "angles_degrees": {"Cl–B–N": [126]}, "centre's_charge_e": {"intrinsic": 0.07, "Bader": 1.47}, "centre's_intrinsic_spin_population": 0.93, "dipole_moment_D": 3.01, "highest_filled_level_eV": -5.66, "orbital_gap_eV": 4.44, "zero_point_energy_kJ_per_mol": 304.1, "entropy_at_298_K_J_per_mol_K": 369, "strongest_harmonic_infrared_bands_[cm⁻¹,km/mol]": [[1166, 59], [1308, 46], [1550, 177], [3037, 44], [3135, 49]], "atoms_Å": "B 0.000 0.000 0.000; Cl 1.670 0.343 0.401; C -2.354 -0.387 -2.533; C -2.141 0.259 -1.177; N -0.763 0.662 -0.935; C -0.296 1.772 -1.744; H -2.125 0.297 -3.353; H -3.395 -0.693 -2.642; H -1.724 -1.271 -2.639; H -2.419 -0.439 -0.386; H -2.784 1.141 -1.074; H -0.238 1.498 -2.801; H -0.979 2.621 -1.647; H 0.694 2.078 -1.414"}}, {"species": "Cl", "name": "chlorine atom", "formula": "Cl", "smiles": "[Cl]", "spin": "doublet", "⟨S²⟩_in_ωB97M-V": 0.752}], "run_times": ["search over shapes, conformers and spins, with the learned potential OrbMol-v2, 2 runs (14 to 15 atoms): 47 to 77 s each on 4 vCPUs (AMD EPYC).", "PBE0-D3(BJ) relaxations and vibrations, in the DFT code (15 atoms): 90 s on 8 vCPUs (AMD EPYC).", "single points in four functionals, with PBE0's charges and bond orders, in the DFT code (15 atoms): 63 s on 8 vCPUs (AMD EPYC).", "PBE0-D3(BJ) relaxations and vibrations, in the DFT code, 2 runs (1 to 14 atoms): 5 to 212 s each on 4 vCPUs (AMD EPYC, Intel Xeon).", "single points in four functionals, with PBE0's charges and bond orders, in the DFT code, 2 runs (1 to 14 atoms): 7 to 74 s each on 4 vCPUs (AMD EPYC, Intel Xeon).", "CCSD(T) in a triple-zeta basis, and MP2 in a quadruple-zeta one, in the DFT code, 2 runs (14 to 15 atoms): 108 to 255 s each on 16 vCPUs (AMD EPYC, Intel Xeon).", "CCSD(T) in a triple-zeta basis, and MP2 in a quadruple-zeta one, in the DFT code (1 atoms): 4 s on 4 vCPUs (AMD EPYC).", "PBE0-D3(BJ) single points of the two unrelaxed fragments, in the DFT code (14 atoms): 7 s on 4 vCPUs (AMD EPYC)."]}